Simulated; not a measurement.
{"material": "amorphous Si₇₁Y₂₉ oxynitride with 39% N", "nominal_atomic_percent": {"N": 23.72, "O": 37.1, "Si": 27.82, "Y": 11.36}, "how_its_cells_were_made": "The learned potential PET-MAD-S 1.6 cooled 6 melts of about 97 atoms (starting temperature 3800 to 4100 K) at 83 to 90 K/ps, with its pressure corrected to DFT's, to 45% of their starting temperature, and then to 300 K in a few ps. VASP, in r²SCAN+rVV10 without spin, then relaxed each glass's atoms and volume at 0 K. Springs kept the hot anions from pairing. So fast a quench leaves more disorder than a real glass has, and the composition may really crystallise or unmix.", "cell": "Number 1 of 6. One cell's values scatter about the glass's.", "atoms_in_the_cell": {"N": 23, "O": 36, "Si": 27, "Y": 11}, "structure": {"method": "A learned potential's quench, last relaxed in r²SCAN+rVV10 by our DFT code.", "cubic_cell_side_angstrom": 10.661, "positions_angstrom": {"N": [[7.32, 7.25, 6.2], [4.12, 6.77, 5.74], [7.33, 7.55, 3.58], [0.84, 8.71, 0.03], [6.72, 1.18, 3.31], [3.42, 0.05, 2.81], [8.49, 5.88, 8.59], [3.61, 3.41, 6.8], [9.71, 8.39, 4.9], [2.81, 8.19, 8.79], [1.55, 8.03, 6.14], [2.63, 6.97, 0.84], [6.75, 9.69, 2.18], [0.74, 3.87, 4.57], [10.33, 5.9, 6.27], [2.26, 2.56, 2.63], [5.47, 2.25, 8.56], [0.37, 4.61, 1.8], [6.48, 3.99, 3.72], [0.04, 4.31, 8.55], [2.95, 5.09, 2.97], [6.62, 2.07, 6.02], [6.44, 4.67, 7.09]], "O": [[10.13, 0.97, 6.49], [5.14, 9.72, 4.68], [6.56, 0.65, 0.03], [6.49, 10.43, 7.9], [8.01, 5.23, 1.69], [9.11, 9.3, 9.69], [5.0, 5.6, 1.29], [4.32, 7.44, 3.02], [8.89, 3.51, 5.81], [6.06, 3.3, 0.34], [1.98, 0.71, 0.6], [7.33, 7.63, 0.62], [3.68, 9.44, 0.3], [2.4, 1.29, 5.12], [9.35, 8.6, 2.16], [4.46, 4.82, 8.9], [4.25, 0.72, 6.77], [2.54, 3.32, 0.1], [1.09, 8.89, 2.99], [9.05, 3.56, 10.6], [0.14, 2.16, 1.06], [0.91, 6.58, 4.06], [8.95, 5.27, 4.07], [8.9, 3.06, 2.69], [4.45, 2.37, 4.03], [4.36, 1.44, 0.59], [8.66, 0.83, 1.23], [1.83, 1.63, 7.66], [10.36, 1.69, 9.09], [6.32, 7.13, 8.74], [0.13, 7.36, 8.42], [2.18, 5.91, 7.7], [8.24, 2.89, 8.2], [7.7, 9.89, 4.85], [0.52, 9.99, 8.28], [10.14, 0.13, 3.39]], "Si": [[0.25, 7.29, 5.37], [3.46, 0.12, 1.15], [1.76, 2.29, 1.03], [6.08, 2.45, 4.31], [10.26, 9.19, 3.52], [5.63, 1.95, 10.25], [8.0, 8.19, 5.0], [7.57, 3.37, 6.8], [3.05, 1.8, 6.54], [7.64, 8.22, 2.1], [10.01, 4.62, 5.13], [8.0, 4.42, 3.06], [3.7, 6.36, 1.98], [7.18, 0.57, 1.66], [5.02, 3.78, 7.78], [5.76, 1.05, 7.3], [7.27, 6.33, 7.57], [3.08, 1.44, 3.65], [0.33, 0.87, 7.81], [10.59, 8.86, 9.29], [1.72, 7.52, 7.71], [2.53, 8.31, 10.46], [9.59, 3.16, 9.09], [10.02, 5.75, 7.98], [9.85, 3.49, 1.38], [6.38, 10.14, 3.82], [1.47, 4.13, 3.04]], "Y": [[6.88, 5.48, 10.59], [7.01, 9.18, 9.59], [5.8, 6.24, 4.51], [3.24, 8.71, 4.4], [10.49, 10.55, 1.06], [2.45, 5.4, 5.46], [2.23, 3.95, 8.73], [4.35, 6.86, 7.87], [9.02, 1.3, 4.76], [4.45, 3.59, 1.91], [0.61, 6.92, 1.81]]}}, "density": {"method": "The volume that VASP's r²SCAN+rVV10 gave after the learned potential's quench.", "known_error": "It was 4% from the measured density (root mean square) in 45 oxide glasses and dense films.", "g_per_cm3": 3.61}, "thermal_conductivity": {"method": "Calculated by the harmonic theory of Allen and Feldman, in r²SCAN+rVV10 without spin, by our plane-wave PAW DFT code. That relaxed the cell's atoms again at its volume, to 0.003 eV/Å, and found its force constants by perturbation theory, at 500 eV and Γ. They were interpolated to 4×4×4 wavevectors, with the long-ranged forces of the Born charges. A mode's diffusivity sums its couplings to the others by the heat flux, and we gave that sum's delta function a Gaussian's standard deviation of 1.5 meV, which is four spacings of the lower half of the modes. The modes have Bose–Einstein statistics, and the structure is frozen at every temperature. Anharmonicity, the long free paths of sound waves, any electrons' heat and a film's interfaces are left out.", "known_error": "It usually reads low, and it failed its check on films. For about 55 bulk oxide glasses at room temperature, it gave a median 0.8 of the measured value, and 0.65 to 1.1 for eight in ten. About a quarter of those were measured as diffusivities, which we multiplied by our own heat capacities. For 19 oxide and nitride films the median was 0.8 too, but that range was 0.5 to 1.6, and it predicted the changes between one laboratory's films no better than assuming none. In–Zn and In–Ga–Zn oxides read 0.45 to 0.75, and no oxide of Hf or Zr could be checked. Other temperatures are nearly unchecked, and the cold values can be much lower still, as Si₃N₄'s was at 100 K.", "at_300_k_w_per_m_k": 0.831, "along_x_y_and_z_at_300_k_w_per_m_k": [0.853, 0.761, 0.88], "by_temperature_w_per_m_k": {"100 K": 0.38, "150 K": 0.549, "200 K": 0.672, "250 K": 0.763, "300 K": 0.831, "400 K": 0.925, "500 K": 0.983, "600 K": 1.02}}, "dielectric_response": {"method": "Perturbation theory in r²SCAN+rVV10 by our DFT code, on a shifted 2×2×2 mesh, with the ions' part from the harmonic modes at Γ. One soft mode can dominate that part in a cell.", "known_error": "These weren't themselves checked against measurements. In 356 oxide cells both constants were a median 2% above those of a method in VASP, whose static constant erred by about 25% against measured oxides. That one was 1.6 to 1.8 times too high for five of nine films with much La or Zr, and only 0.4 to 0.6 of the four highest measured constants, those of Nb₂O₅, SrTa₂O₆, LaLuO₃ and a bismuth borate.", "electronic_dielectric_constant": 3.52, "static_dielectric_constant": 10.7, "mean_born_charges_e": {"N": -2.38, "O": -2.03, "Si": 3.25, "Y": 3.66}}, "run_times": ["r²SCAN+rVV10 relaxation, perturbation theory with a field and Allen–Feldman sums in our DFT code (97 atoms): 248 s on 16 vCPUs (AMD EPYC)."]}